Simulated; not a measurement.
{"formula": "HfCo2Si2", "space_group": "I4/mmm", "property": "relaxed structure and formation energy", "method": {"name": "r²SCAN", "program": "dft", "known_error": "On alloys and other crystals with few anions or none in our tests, it missed measured formation enthalpies by 0.05 eV per atom and volumes by 1.5% on average."}, "notes": ["A learned potential took the relaxation's first steps, and DFT finished it. No distortion of lower symmetry was looked for, except any that an order of spins or orbitals brings, so the crystal may be unstable against one.", "The values with spin–orbit coupling rest on a further run, with no atom moved. All the others leave it out.", "The hull is built from a list of measured and predicted phases of these elements, in the same method. Most of those were relaxed by a learned potential and then loosely by DFT, which in a few left the potential's cell as it was.", "In our tests the cohesive energies of 22 transition metals missed by 0.4 eV per atom on average, and a compound carries its elements' errors in proportion.", "The states at the Fermi level are averaged over about 0.1 eV.", "The formation energy is relative to hcp Hf, ferromagnetic fcc Co (lower in r²SCAN than its usual form) and diamond Si.", "r²SCAN puts the magnetic metals Cr, Fe and Co too low in energy beside many of their compounds, so one that has been made can seem unstable, most of all where that element is among its competing phases. In our tests, the formation energies of CoSb, Co₂P, Zr₂Co, HfCo₂, FeGe, FeSi and Cr₃Si lay about 0.1 to 0.2 eV per atom above measured ones, but those of Pt's alloys with Cr or Fe (CrPt₃, FePt, FePt₃ and Fe₃Pt) lay about as far below."], "values": {"formation_energy_eV_per_atom": -0.689, "energy_above_hull_meV_per_atom": 0, "cohesive_energy_eV_per_atom": 5.72, "band_gap_eV": 0.0, "states_at_fermi_level_per_eV_per_atom": 0.4, "unenhanced_sommerfeld_coefficient_mJ_per_K2_per_mol_of_atoms": 0.95, "density_g_per_cm3": 8.96, "volume_Å3_per_atom": 13.07, "magnetic_order": "none", "formation_energy_with_spin_orbit_eV_per_atom": -0.687, "band_gap_with_spin_orbit_eV": 0.0, "states_at_fermi_level_with_spin_orbit_per_eV_per_atom": 0.4, "dimensions_of_bonding": 3, "is_polar": false, "nearest_neighbours_Å": {"Co–Si": 2.22, "Hf–Si": 2.86}, "neighbours": {"Hf": "8 Si at 2.86 Å, 8 Co at 3.02 Å and 4 Hf at 3.70 Å [2 more Si at 3.61 Å]", "Co": "4 Si at 2.22 Å, 4 Co at 2.62 Å and 4 Hf at 3.02 Å [distorted cuboctahedron]", "Si": "4 Co at 2.22 Å, 1 Si at 2.33 Å and 4 Hf at 2.86 Å"}, "lowest_mixture_of_other_formulas": [{"formula": "Hf4Co7Si6", "space_group": "Im-3m", "share_of_atoms": 0.567, "formation_energy_eV_per_atom": -0.712, "structure_is_by_analogy": true}, {"formula": "Hf2Co3Si4", "space_group": "Pbcn", "share_of_atoms": 0.3, "formation_energy_eV_per_atom": -0.7, "structure_is_from": "the Materials Project"}, {"formula": "CoSi", "space_group": "P2_13", "share_of_atoms": 0.133, "formation_energy_eV_per_atom": -0.479, "structure_is_from": "the Materials Project"}], "energy_above_that_mixture_meV_per_atom": -11}, "structure": {"cell": {"a": 3.7, "c": 9.545}, "sites": [["Hf", "2a", 0, 0, 0], ["Co", "4d", 0, 0.5, 0.25], ["Si", "4e", 0, 0, 0.3782]], "relaxed_in": "r²SCAN", "before_relaxation": {"source": "a calculated one from the Materials Project", "space_group": "I4/mmm", "cell": {"a": 3.697, "c": 9.541}, "sites": [["Hf", "2a", 0, 0, 0], ["Co", "4d", 0, 0.5, 0.25], ["Si", "4e", 0, 0, 0.3784]]}}, "notes_on_the_results": {"notes": ["Learned potentials relaxed some other structures of this formula and put them higher, and DFT didn't calculate them. The nearest is in space group Pbcm, and is estimated to lie about 65 meV per atom higher.", "The relaxed crystal is itself among the listed phases, one from the Materials Project, and the Materials Project or the COD lists a sample in its space group.", "No lower state came from starting with parallel or opposed spins."]}, "run_times": {"relaxation_and_ground_state": ["r²SCAN single point, 11 runs: from 5 s (5 atoms, 512 k-points, light settings) to 73 s (10 atoms, 256 k-points, spin-polarised, light settings) on 4 vCPUs, summing to 5.5 min.", "r²SCAN relaxation (5 atoms, 576 k-points, 5 steps): 11 s on 4 vCPUs (AMD EPYC).", "r²SCAN single point with band energies (5 atoms, 800 k-points, bands at 284 k-points): 8 s on 4 vCPUs (AMD EPYC).", "r²SCAN single point with density of states (5 atoms, 256 k-points, 2,048-point k-mesh for the density of states): 4 s on 4 vCPUs (AMD EPYC).", "r²SCAN+SOC single point with density of states (5 atoms, 256 k-points, 2,048-point k-mesh for the density of states): 14 s on 16 vCPUs (AMD EPYC).", "Together these used 27 vCPU-minutes."]}}